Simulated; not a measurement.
{"formula": "ZnBrCl", "space_group": "Cmc2_1", "property": "refractive index and optical absorption", "method": {"name": "r²SCAN+rVV10 by independent particles, moved to HSE06's gap, without excitons, local fields, phonons or spin–orbit coupling", "program": "dft", "known_error": "In our tests on 54 crystals with direct gaps over 1.2 eV, it missed the refractive index measured below the gap by 3% on average, while Abbe numbers were about a quarter too high, and absorption near the edge was often only half the measured."}, "notes": ["Local fields would lower the index and the absorption most for light polarised perpendicular to its layers. In our tests on four layered semiconductors, that index less the one within the layers was 0.2 to 0.6 too high, so a large birefringence may be half the real one, and a small one many times too small or of the wrong sign.", "The onsets rest on HSE06's gap, which is too narrow in such halides, and leave out excitons, which lower a real edge and so take back part of that error. In our tests on five, that gap lay from 1.5 eV under the measured edge of absorption to 0.3 above it.", "The remaining notes are on the crystal's structure and ground state.", "The gap of a halide in r²SCAN+rVV10 is typically 25 to 35% too narrow, by our tests."], "caution": "Some of these results are doubtful; see the notes after them.", "structure": {"cell": {"a": 3.799, "b": 14.232, "c": 5.986}, "sites": [["Zn", "4a", 0, 0.0815, 0], ["Br", "4a", 0, 0.3278, 0.3805], ["Cl", "4a", 0, 0.0697, 0.3811]], "relaxed_in": "r²SCAN+rVV10", "starting_structure": "a calculated one from the Alexandria database"}, "values": {"refractive_index_at_long_wavelengths": 1.81, "electronic_permittivity": 3.26, "refractive_index_at_589_nm": 1.84, "refractive_index_at_589_nm_by_polarisation": {"along a": 1.87, "along b": 1.84, "along c": 1.81}, "birefringence_at_long_wavelengths": 0.052, "birefringence_at_589_nm": 0.059, "abbe_number": 35, "onset_of_direct_absorption_at_1_per_μm_eV": 5.04, "onset_above_band_gap_eV": 0.08, "onset_of_direct_absorption_at_10_per_μm_eV": 5.77, "direct_absorption_at_589_nm_per_μm": 0, "efficiency_of_an_ideal_solar_cell_0.5_μm_thick_by_direct_absorption_percent": 0.0}, "ground_state": {"method": "r²SCAN+rVV10", "program": "dft", "energy_above_hull_meV_per_atom": 3, "magnetic_order": "none"}, "notes_on_the_results": {"notes": ["Every transition is moved up by 0.84 eV, which makes the least direct gap 4.97 eV, as in HSE06. That is also its band gap.", "The transition across r²SCAN+rVV10's least direct gap, at Γ, is allowed: its Kane energy 2|p|²/m is 2.25 eV, as a mean over polarisations (0.00 along a, 0.00 along b and 6.7 along c). Another strong transition lies only 0.10 eV higher, and isn't counted.", "Some polarisation reaches 1 per μm at 4.98 eV, and at 5.10 eV all of them do, a spread of 0.12 eV. By axis, it is first reached at 5.06 eV along a, 5.10 eV along b and 4.98 eV along c.", "Up to 12 eV, the mean ε₂, smoothed by 0.1 eV, has peaks of 3.4 at 7.8 eV and 5.6 at 9.4 eV.", "Spin–orbit coupling, which is left out, narrows the band gap by 0.09 eV, and may move the onsets by as much.", "The remaining notes are on the crystal's structure and ground state.", "The crystal's relaxation began in space group P2_1 with 6 atoms in the primitive cell, and ended within 0.03 Å of the higher symmetry of space group Cmc2_1.", "Learned potentials relaxed some other structures of this formula and put them higher, and DFT didn't calculate them, so one may still be lower."]}, "run_times": {"this_property": ["HSE06 single point with band energies (6 atoms, 36 k-points, bands at 6 k-points): 9 s on 16 vCPUs (AMD EPYC).", "r²SCAN+rVV10 single point with independent-particle optics (6 atoms, 108 k-points, 56 bands, k·p interpolation between the k-points): 31 s on 4 vCPUs (Intel Xeon).", "r²SCAN+rVV10 single point with independent-particle optics (6 atoms, 108 k-points, 1 k-point for the optics, 15 empty bands): 20 s on 4 vCPUs (Intel Xeon).", "Together these used 5.8 vCPU-minutes."]}}